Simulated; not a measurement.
{"formula": "V2WGe6", "space_group": "C222", "property": "magnetic moments under pressure", "method": {"name": "r²SCAN, from cells of slightly less and more volume with the shape and atoms relaxed, at 0 K", "program": "dft", "known_error": "In our tests of r²SCAN on three strongly magnetic metals, the net moment's fall with pressure was within 12% of the measured one in two of them, but three times too small in YFe₂, and in 29 crystals whose d ln m/d ln V was 1 or more, another meta-GGA found no magnetic order in half, and typically differed by a factor of two in the rest."}, "notes": ["The values leave out spin–orbit coupling.", "The remaining notes are on the crystal's structure and ground state.", "r²SCAN can give a metal moments that are too large, or that the real one lacks, and can choose the wrong order."], "structure": {"cell": {"a": 4.82, "b": 8.317, "c": 6.615}, "sites": [["V", "4k", 0.25, 0.25, 0.6683], ["W", "2a", 0, 0, 0], ["Ge", "4g", 0, 0.3324, 0], ["Ge", "8l", 0.2438, 0.4162, 0.3364]], "relaxed_in": "r²SCAN", "starting_structure": "a calculated one from the Alexandria database"}, "values": {"log_moment_slope_with_log_volume": 4.34, "hydrostatic_bulk_modulus_GPa": 149}, "ground_state": {"method": "r²SCAN", "program": "dft", "energy_above_hull_meV_per_atom": 114, "magnetic_order": "antiferromagnetic"}, "notes_on_the_results": {"notes": ["With 2% less and more volume (steps of 0.02 in ln V), and the shape and atoms relaxed, in the same magnetic order, the pressure changes by +3.13 and −2.83 GPa, which is a bulk modulus of 149 GPa. Each 1% of volume changes a by 0.38%, b by 0.37% and c by 0.26%.", "The integral of the spin density's size, which is 0.25 μB per atom, changes by −8.63% when squeezed and by +8.72% when stretched, so d ln m/d ln V is 4.34."]}, "run_times": {"this_property": ["r²SCAN relaxation in a fixed cell, 6 runs (18 atoms, 350 k-points, spin-polarised): from 94 s (2 steps) to 2.9 min (4 steps) on 16 vCPUs (Intel Xeon), summing to 13 min."]}}